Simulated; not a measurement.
{"formula": "InSe", "space_group": "Pmmn", "property": "plasma frequency and Fermi velocity", "method": {"name": "r²SCAN+rVV10", "program": "The DFT code and BoltzTraP2 26.3.1", "known_error": "In our tests on 28 metals, its plasma frequencies missed the measured ones by 13% in the median and were mostly too high, most of all in the magnets Fe and FeSn, at 1.7 and 2.6 times the measured."}, "notes": ["BoltzTraP2 interpolated the bands from 126 irreducible k-points. The sums over the Fermi surface are at 300 K, without spin–orbit coupling. The plasma frequency is Drude's, unscreened. All electrons are taken to have one mean free path λ, which isn't calculated. Correlations that make electrons heavier are left out."], "caution": "The crystal's structure or ground state is in some doubt; see the notes after the results.", "values": {"plasma_frequency_eV": 2.49, "rms_fermi_velocity_1e5_m_per_s": 6.79, "resistivity_times_mean_free_path_1e-16_ohm_m2": 57.4, "lowest_plasma_frequency_eV": 1.1, "highest_plasma_frequency_eV": 3.68, "resistivity_times_mean_free_path_along_best_axis_1e-16_ohm_m2": 27.0, "resistivity_times_mean_free_path_along_worst_axis_1e-16_ohm_m2": 229}, "structure": {"origin_choice": 2, "cell": {"a": 4.088, "b": 14.727, "c": 5.464}, "sites": [["In", "2a", 0.25, 0.25, 0.2205], ["In", "4e", 0.25, 0.5467, 0.3324], ["Se", "2b", 0.25, 0.75, 0.4835], ["Se", "4e", 0.25, 0.1013, 0.9763]], "relaxed_in": "r²SCAN+rVV10", "starting_structure": "a calculated one from the Alexandria database"}, "ground_state": {"method": "r²SCAN+rVV10", "program": "dft", "energy_above_hull_meV_per_atom": 72, "magnetic_order": "none"}, "notes_on_the_results": {"notes": ["The plasma frequency is 3.68 eV along a, 1.94 along b and 1.10 along c, with a root mean square of 2.49. On their own k-mesh, these sums have 0.14 states per eV and atom at the Fermi level.", "The resistivity times λ is 27.0 × 10⁻¹⁶ Ω m² along a, 91.9 along b and 229 along c, with a harmonic mean of 57.4.", "The remaining notes are on the crystal's structure and ground state.", "The crystal lies 72 meV per atom above another structure of this formula, one from the Materials Project in space group R3m."]}, "run_times": {"this_property": ["r²SCAN+rVV10 single point with band energies, 3 runs (12 atoms, 140 k-points): from 17 s (bands at 126 k-points) to 52 s (bands at 320 k-points) on 16 vCPUs (Intel Xeon), summing to 87 s.", "BoltzTraP2, band interpolation and Boltzmann transport, 2 runs (12 atoms, 2 bands): 3 s (56 irreducible k-points) and 4 s (126 irreducible k-points) on 4 vCPUs (Intel Xeon).", "Together these used 24 vCPU-minutes."]}}